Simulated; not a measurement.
{"formula": "Sc2CoNiGa10", "space_group": "P4/mmm", "property": "optical response and colour of a metal", "method": {"name": "r²SCAN", "program": "dft", "known_error": "In our tests on 21 metals, its reflectance near 633 nm missed the measured one by 4 percentage points in the median, but by 19 to 28 in copper, TiN and AuAl₂, and in an earlier test by 38 in VN."}, "notes": ["The spectrum is that of independent particles, without local fields or spin–orbit coupling. The free electrons' damping isn't calculated, but taken as 0.1 eV. The transitions between bands are smeared by 0.1 eV, and their lifetimes, which would smooth peaks and dips, are left out.", "A reflectance is a flat surface's at normal incidence, and the colour is that of its mirror reflection in daylight. They and ε are means over polarisations. The film is free-standing and has that mean ε, and the sunlight is AM1.5G. The sphere is far smaller than the wavelength, and a value for a range is a mean over photon energy. The dip is the lowest clear local minimum from 390 to 750 nm, and its place is only rough.", "The lowest plasmon is taken as the first energy at which ε₁ rises through zero with an ε₂ under 2, or under 5 if that zero is sharp. The strongest peak of energy loss can lie far higher. Over 8 eV ε₁ often grazes zero, so the plasmon can be many eV wide, and another zero could have counted. Its energy hasn't been tested against measurement."], "values": {"unscreened_plasma_energy_of_free_electrons_eV": 4.8, "least_unscreened_plasma_energy_over_polarisations_eV": 3.01, "polarisation_of_plasmon_and_onset": "across c", "lowest_plasmon_eV": 14.95, "interband_onset_eV": null, "reflectance_percent": {"450 nm": 61, "550 nm": 56, "633 nm": 57, "650 nm": 57}, "permittivity_at_633_nm": {"ε1": 4.6, "ε2": 29}, "dip_in_reflectance": {"wavelength_nm": 740, "reflectance_percent": 55}, "interband_ε2": {"0.5 eV": 41, "0.75 eV": 27, "1 eV": 29, "1.25 eV": 29, "1.5 eV": 25, "2 eV": 29, "3 eV": 21, "5 eV": 9.0}, "colour_CIELAB": {"L*": 80, "a*": 2, "b*": -3, "C*": 4}, "sunlight_absorbed_by_an_opaque_piece_percent": 40, "daylight_through_a_10_nm_film_percent": 16, "width_of_hyperbolic_range_eV": 0.0, "absorption_of_a_small_sphere_in_water_um2_per_um3": {"400 to 700 nm": 10, "700 to 1350 nm": 4.8}, "mean_interband_ε2_from_800_to_2500_nm": 29}, "structure": {"cell": {"a": 4.118, "c": 13.074}, "sites": [["Sc", "2g", 0, 0, 0.2487], ["Co", "1a", 0, 0, 0], ["Ni", "1b", 0, 0, 0.5], ["Ga", "2h", 0.5, 0.5, 0.2509], ["Ga", "4i", 0, 0.5, 0.0982], ["Ga", "4i", 0, 0.5, 0.3998]], "relaxed_in": "r²SCAN", "starting_structure": "a guess, made by putting other elements into another crystal's structure, and relaxing or resizing it with learned potentials"}, "ground_state": {"method": "r²SCAN", "program": "dft", "energy_above_hull_meV_per_atom": 0, "magnetic_order": "none"}, "notes_on_the_results": {"notes": ["The free electrons' plasma energy is 4.80 eV (5.5 across c and 3.0 along c). The plasmon is given for light polarised across c, where the crystal conducts best. That polarisation's ε₁ first rises through zero at 1.49 eV, but with an ε₂ of 23 that is too damped to count as a plasmon. The lowest zero that is sharp, or has little loss, is the plasmon at 14.95 eV.", "For light polarised across c, the ε₂ of the transitions between bands is already over 1 at 0.3 eV, the lowest energy that is looked at, so no onset is given. A clear window, in which it stays under 1 just above the plasmon, is looked for only where the plasmon lies under 5 eV.", "At 633 nm, depending on the polarisation, it reflects 55% across c and 61% along c, a contrast of 6 points.", "The absorption of a small sphere of it in water has no strong, clear peak between 0.5 and 5 eV, but rises to 56 μm² per μm³ by 5 eV. The sphere's plasmon needs ε₁ near −3.5 and a small ε₂.", "From 0.67 eV to 1.49 eV, ε₁ is negative for one polarisation and positive for another. But to count as hyperbolic it has to be larger in size than ε₂ in both, and no such range is 0.05 eV wide. Within that stretch it comes nearest at 0.88 eV, where ε is −19 + 30i across c and 20 + 31i along c."]}, "run_times": {"this_property": ["r²SCAN single point with independent-particle optics (14 atoms, 256 k-points, 128-point k-mesh for the optics, 183 bands, k·p interpolation between the k-points): 2.8 min on 4 vCPUs (AMD EPYC)."]}}